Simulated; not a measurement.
{"series": "Guests put into the same voids of amorphous WSi₂, in which only the guest changes", "guest": "Al", "host": "amorphous WSi₂", "what": "One extra Al atom, put in turn into each cell's roomiest void and the roomiest that lies 4.5 Å or more from that, and the lowest way that was found out of the place in which it comes to rest. That can be the site of a host atom, which it has pushed away. These are single hops, often uphill or with neighbours moving too, and not a path across the film.", "method": "Plane-wave PAW DFT in our DFT code, in neutral cells at the host's own lattice, with a Gaussian smearing of 0.1 eV and no vibrational terms. r²SCAN relaxed the atoms to about 0.025 eV/Å, and ran climbing-image elastic bands to 0.06, at the one k-point (¼, ¼, ¼) and without the program's default test that a top has only one unstable direction. Its energies are single points with a search for lower electronic states, on a shifted 2×2×2 mesh, with a smooth cutoff centred on 510 eV, and are extrapolated to no smearing. PBEsol and RPBE have the same structures, scaled to the host's volume in that functional, with no relaxation or search of their own, so a very low barrier can come out negative. They start from r²SCAN's state, or for a foreign guest from V to Ni afresh, with a moment on it.", "search": "The learned potential PET-MAD-S 1.6 let the guest fall, up to six times, to any lower state that it found within 2 Å or behind a barrier under 0.3 eV. It then pulled it in up to 16 directions until it rested in a well 2 Å or more away, and relaxed up to six of those paths. r²SCAN ran up to four of the lowest. From r²SCAN's start, another learned potential then made bands to up to 32 points around the guest, and r²SCAN ran up to three of the lowest. Where r²SCAN met a lower start, both searches proposed again from there, for up to six rounds in all. r²SCAN's lowest band from the last start that moves the guest 1.8 Å or more is given, with any that ends in a well preferred. In 1 of the voids a like guest's result pointed to a much lower path or site, so its path, or its whole structure with this guest in its place, was tried too, with more rounds from any lower start. ", "definitions": "The solution energy is the cell's with the guest, less the host's and that of an atom of the guest's element. Where the host relaxed to a lower state once the guest was taken out, that state is the reference (host_settled_by_eV). The barrier is the path's top over its start, and the top over the element is the sum of those two. Any settling of the glass along the path counts in its top and end. An element's reference is its crystal, relaxed in each functional: face-centred cubic Al. A rate is (kT/h) exp(−barrier/kT), with that prefactor assumed, for a guest that is already at the start. It ignores the hop back, and so is no rate of diffusion. Neighbours lie within 0.45 Å of the sum of the two covalent radii. Charges and volumes are Bader's, and are null where the program warned of unstable basins at or beside the guest, and for Be, whose charges proved erratic. Moments are Hirshfeld's, and in a host that is otherwise no magnet a small one on the cell alone may be an artefact. atoms_near lists those within 3.6 Å of the guest, by their x, y and z from it in Å. band is at the one k-point, and gives each image's distance of the guest from its start in Å, and its energy in eV. Of the other bands, an unfinished one was usually stopped as too high, so its top is no saddle, and one to no well ends under 0.05 eV below its top. band's_warnings are the program's own codes. estimated_change_at_a_relaxed_volume_eV comes from the pressures and the bulk modulus, and isn't included in any value.", "lab_check": "This missed its check. It rests on three loose measurements of Cu's activation energy, with a mark of 25% on average. The last probably includes the energy of solution, and our mean top over the element is 58% under it. We found no value that we could use for amorphous Ta–N, Ta–Si–N, Ti–Si–N, W–N or a carbide. In 32 scored cases in metallic glasses the same barrier was on average 53% off, and too low in all. So these single hops' barriers and rates shouldn't be taken for those of long-range diffusion. No solution energy was checked.", "known_errors": "Sites differ, so in nitrides and carbides a case's mean solution energy has a standard error of about 0.24 eV (34% of its typical size), and its mean barrier one of 0.23 eV (18%). In other hosts those are 0.16 eV (26%) and 0.18 eV (16%). A missed path leaves a barrier too high, and a missed site leaves a solution energy too high and usually its barrier too low. A settling of the glass that no run exposed counts as binding, and leaves a solution energy too low. The later rounds of the search lowered the first round's top by over 0.1 eV in 161 of 791 voids. In 5% of hops the motion across the top is chiefly the host's, so the barrier of the guest's own step may differ. In 15 cases, a search twice as hard from another seed moved 90 solution energies by a mean of 0.24 eV (31% of their mean size): 22 down and 14 up by over 0.1 eV, and at worst by 2.0. It moved 88 barriers by a mean of 0.29 eV (22% of their mean size): 22 down and 24 up by over 0.1 eV, and at worst by 2.5. It moved those 15 cases' mean barriers by a mean of 0.16 eV (12% of their mean size). Going from the one k-point to the mesh moved 1309 barriers of voids and vacancies by a mean of 0.05 eV (5% of their mean size), and a 3×3×3 mesh then moved 16 voids' barriers by a mean of 0.02 eV (1% of their mean size). VASP's r²SCAN, on the same structures, differed from 23 barriers by a mean of 0.005 eV (0.5% of their mean size). The test of a top's order left 13 voids' barriers unchanged, 12 of them in metallic glasses. Three more, in trial cells of nitrides, gave no comparison, as the repeat found a lower start. No larger cell was tried.", "the_host": {"cells": "3 periodic cells with no surface, chosen from four or five for a low energy and no strong Bragg peak, though so small a cell can be partly ordered or demixed. Learned potentials quenched them from the melt (NEP89, under 1 GPa, at about 2 and 10 K/ps). The learned PET-MAD-S 1.6 annealed each briefly and kept whichever of 580 or more local disturbances, swaps of unlike atoms among them, lowered it, and r²SCAN relaxed it to about zero stress. Such a glass can still settle further, and a deposited film can be more porous, less pure or crystalline.", "atoms_in_a_cell": {"Si": 72, "W": 36}, "in_r²SCAN_without_spin": {"density_g_cm3": 9.02, "one_cell's_rough_bulk_modulus_GPa": 180, "states_at_the_Fermi_level_per_eV_and_atom": 0.32, "mean_Bader_charges_e": {"Si": -0.1, "W": 0.2}}}, "over_the_voids": {"solution_energy_eV": {"count": 6, "mean": {"r²SCAN": -0.19, "PBEsol": -0.25, "RPBE": -0.15}, "r²SCAN's_range": [0.29], "r²SCAN's_standard_error": 0.17, "methods'_agreement_beyond_0.05_eV": {"on_each_member's_sign": {"agree": 3, "disagree": 0, "too_close_to_tell": 3}, "on_each_pair's_order": {"agree": 11, "disagree": 2, "too_close_to_tell": 2}}}, "barrier_eV": {"count": 6, "mean": {"r²SCAN": 1.16, "PBEsol": 1.1, "RPBE": 1.01}, "r²SCAN's_range": [0.59], "r²SCAN's_standard_error": 0.2, "methods'_agreement_beyond_0.05_eV": {"on_each_member's_sign": {"agree": 6, "disagree": 0}, "on_each_pair's_order": {"agree": 12, "disagree": 2, "too_close_to_tell": 1}}}, "top_over_the_element_eV": {"count": 6, "mean": {"r²SCAN": 0.98, "PBEsol": 0.85, "RPBE": 0.86}, "r²SCAN's_range": [0.3, 1.54], "r²SCAN's_standard_error": 0.18, "methods'_agreement_beyond_0.05_eV": {"on_each_member's_sign": {"agree": 6, "disagree": 0}, "on_each_pair's_order": {"agree": 14, "disagree": 0, "too_close_to_tell": 1}}}}, "voids": [{"cell": 1, "solution_energy_eV": {"r²SCAN": 0.29, "PBEsol": 0.22, "RPBE": 0.32}, "barrier_eV": {"r²SCAN": 0.66, "PBEsol": 0.74, "RPBE": 0.56}, "top_over_the_element_eV": {"PBEsol": 0.96, "RPBE": 0.88}, "end_over_start_eV": {"r²SCAN": 0.42, "PBEsol": 0.49, "RPBE": 0.35}, "barrier_in_VASP_on_the_same_structures_eV": {"r²SCAN": 0.63}, "log10_of_the_hop's_rate_per_s": {"100 °C": {"r²SCAN": 4.0, "PBEsol": 3.0, "RPBE": 5.3, "spread": 2.3}, "400 °C": {"r²SCAN": 8.2, "PBEsol": 7.6, "RPBE": 8.9, "spread": 1.3}}, "host_settled_by_eV": {"r²SCAN": 0.21}, "in_r²SCAN": {"start's_distance_from_the_void_Å": 0.9, "at_the_start": {"neighbours": {"Si": {"count": 5, "shortest_Å": 2.4, "mean_Å": 2.51}, "W": {"count": 4, "shortest_Å": 2.78, "mean_Å": 2.88}}, "charge_e": 2.05, "volume_Å³": 5.6, "moment_μB": 0.0, "atoms_near": "Si 1.17 0.45 -2.05; Si -2.37 0.43 -0.55; Si 1.12 -1.20 1.92; Si 0.60 2.47 0.20; Si 0.47 -2.56 -0.08; W 2.59 -0.96 -0.30; W 1.80 1.12 1.85; W -0.90 2.15 -1.73; Si -2.28 -1.17 1.42; W -1.91 -2.01 -1.17; Si -0.23 -1.19 -2.91; Si -0.64 1.70 2.64; Si -1.78 2.86 0.64"}, "host_atoms_displaced_over_1_Å_at_the_start": {"Si": 1}, "rise_in_the_cell's_pressure_on_insertion_GPa": 1.02, "estimated_change_at_a_relaxed_volume_eV": {"solution_energy": -0.05, "barrier": -0.12}, "at_the_top": {"neighbours": {"Si": {"count": 5, "shortest_Å": 2.43, "mean_Å": 2.57}, "W": {"count": 2, "shortest_Å": 2.5, "mean_Å": 2.62}}, "charge_e": 1.91, "volume_Å³": 6.7, "moment_μB": 0.0, "atoms_near": "Si 0.27 -1.33 -2.01; Si 1.91 1.59 -0.15; W -1.68 0.29 1.83; Si -0.84 -2.27 1.04; Si 0.80 0.83 2.38; Si -0.66 2.42 0.90; W 0.63 1.26 -2.35; Si -3.12 -0.49 -0.21; Si 2.60 -0.43 -2.15; Si 2.41 -1.96 1.40; Si -2.22 -1.48 -2.18; Si -2.06 1.07 -2.65; W 3.20 0.29 1.53"}, "moving_most_across_the_top": "the guest", "at_the_end": {"neighbours": {"Si": {"count": 4, "shortest_Å": 2.52, "mean_Å": 2.62}, "W": {"count": 3, "shortest_Å": 2.49, "mean_Å": 2.66}}, "charge_e": 1.91, "volume_Å³": 6.3, "moment_μB": 0.0}, "jump_Å": 2.57, "neighbours_left_behind": 7, "other_atoms_that_moved_over_1_Å": ["Si 1.8", "Si 1.0"], "band": [[0.0, 0.0], [0.2, 0.09], [0.6, 0.3], [0.9, 0.44], [1.0, 0.5], [1.1, 0.26], [1.1, 0.14], [1.4, 0.53], [1.7, 0.6], [2.1, 0.5], [2.6, 0.4]], "other_bands'_tops_eV": ["0.60", "0.69", "1.53 (unfinished)"], "moved_with_spin": false, "rise_in_the_cell's_pressure_from_start_to_top_GPa": 1.12}}, {"cell": 1, "solution_energy_eV": {"r²SCAN": 0.01, "PBEsol": -0.16, "RPBE": -0.08}, "barrier_eV": {"r²SCAN": 1.37, "PBEsol": 1.32, "RPBE": 1.22}, "top_over_the_element_eV": {"r²SCAN": 1.38, "PBEsol": 1.16, "RPBE": 1.14}, "end_over_start_eV": {"r²SCAN": 1.17, "PBEsol": 1.16, "RPBE": 1.11}, "log10_of_the_hop's_rate_per_s": {"100 °C": {"r²SCAN": -5.6, "PBEsol": -4.9, "RPBE": -3.6, "spread": 2.0}, "400 °C": {"r²SCAN": 2.9, "PBEsol": 3.3, "RPBE": 4.0, "spread": 1.1}}, "host_settled_by_eV": {"r²SCAN": 0.27}, "in_r²SCAN": {"start's_distance_from_the_void_Å": 1.9, "at_the_start": {"neighbours": {"Si": {"count": 5, "shortest_Å": 2.42, "mean_Å": 2.47}, "W": {"count": 3, "shortest_Å": 2.83, "mean_Å": 2.86}}, "charge_e": 2.04, "volume_Å³": 5.5, "moment_μB": 0.0, "atoms_near": "Si -1.71 1.50 0.85; Si -0.66 -2.37 0.20; Si 1.94 -0.52 1.43; Si 0.08 1.55 -1.92; Si -0.07 -1.01 -2.31; W 1.67 -2.16 -0.74; W 0.37 1.17 2.57; Si -1.49 -0.67 2.35; Si 2.73 0.06 -0.93; W -2.83 -0.62 0.16; Si 0.37 3.10 0.81"}, "host_atoms_displaced_over_1_Å_at_the_start": {"Si": 1}, "rise_in_the_cell's_pressure_on_insertion_GPa": 1.19, "estimated_change_at_a_relaxed_volume_eV": {"solution_energy": -0.07, "barrier": -0.06}, "at_the_top": {"neighbours": {"Si": {"count": 5, "shortest_Å": 2.34, "mean_Å": 2.52}, "W": {"count": 1, "shortest_Å": 2.5, "mean_Å": 2.5}}, "charge_e": 1.91, "volume_Å³": 6.4, "moment_μB": 0.0, "atoms_near": "Si 1.33 1.91 -0.29; Si 1.33 -1.33 -1.43; W -2.01 -0.65 1.33; Si -0.66 1.38 2.05; Si 0.27 -2.24 1.35; Si -1.67 -1.84 -1.06; Si -1.19 1.85 -1.89; Si -2.64 1.67 0.26; W -0.81 3.37 0.16; W 0.93 0.42 -3.35; Si 3.50 -0.05 0.21; W 2.62 -2.34 0.48; Si -0.56 -0.71 3.46"}, "moving_most_across_the_top": "the guest", "at_the_end": {"neighbours": {"Si": {"count": 6, "shortest_Å": 2.42, "mean_Å": 2.53}, "W": {"count": 3, "shortest_Å": 2.5, "mean_Å": 2.83}}, "charge_e": 2.04, "volume_Å³": 5.3, "moment_μB": 0.0}, "jump_Å": 2.13, "neighbours_left_behind": 4, "other_atoms_that_moved_over_1_Å": [], "band": [[0.0, 0.0], [0.0, 0.01], [0.2, 0.19], [0.9, 0.9], [1.5, 1.27], [1.7, 1.19], [2.1, 1.01]], "other_bands'_tops_eV": ["1.44", "1.53", "1.53", "2.18 (unfinished)", "2.27 (unfinished)", "2.39 (unfinished)", "2.47 (unfinished)"], "proposed_paths_that_gave_no_band": 1, "moved_with_spin": false, "rise_in_the_cell's_pressure_from_start_to_top_GPa": 0.53}}, {"cell": 2, "solution_energy_eV": {"r²SCAN": 0.0, "PBEsol": -0.28, "RPBE": -0.05}, "barrier_eV": {"r²SCAN": 1.54, "PBEsol": 1.74, "RPBE": 1.49}, "top_over_the_element_eV": {"r²SCAN": 1.54, "PBEsol": 1.47, "RPBE": 1.45}, "end_over_start_eV": {"r²SCAN": 0.38, "PBEsol": 0.77, "RPBE": 0.47}, "log10_of_the_hop's_rate_per_s": {"100 °C": {"r²SCAN": -7.9, "PBEsol": -10.7, "RPBE": -7.3, "spread": 3.4}, "400 °C": {"r²SCAN": 1.6, "PBEsol": 0.1, "RPBE": 2.0, "spread": 1.9}}, "host_settled_by_eV": {"r²SCAN": 0.13}, "in_r²SCAN": {"start's_distance_from_the_void_Å": 0.3, "at_the_start": {"neighbours": {"Si": {"count": 5, "shortest_Å": 2.57, "mean_Å": 2.64}, "W": {"count": 4, "shortest_Å": 2.81, "mean_Å": 2.99}}, "charge_e": 1.82, "volume_Å³": 7.2, "moment_μB": 0.0}, "host_atoms_displaced_over_1_Å_at_the_start": {}, "rise_in_the_cell's_pressure_on_insertion_GPa": 0.48, "estimated_change_at_a_relaxed_volume_eV": {"solution_energy": -0.02, "barrier": -0.11}, "at_the_top": {"neighbours": {"Si": {"count": 4, "shortest_Å": 2.45, "mean_Å": 2.52}, "W": {"count": 3, "shortest_Å": 2.55, "mean_Å": 2.58}}, "charge_e": 1.95, "volume_Å³": 6.1, "moment_μB": 0.0, "atoms_near": "Si 0.68 1.33 1.94; Si -0.18 -2.21 1.19; Si -0.16 -2.21 -1.22; W 1.01 -0.28 -2.33; W 1.08 2.29 -0.34; Si -1.51 2.09 -0.32; W -1.75 -0.33 1.91; Si -2.37 -1.50 -0.26; Si -1.74 -0.60 -2.52; W 1.05 -0.79 3.07; Si 3.09 0.80 -1.05"}, "moving_most_across_the_top": "the guest", "at_the_end": {"neighbours": {"Si": {"count": 4, "shortest_Å": 2.44, "mean_Å": 2.56}, "W": {"count": 4, "shortest_Å": 2.62, "mean_Å": 2.67}}, "charge_e": 1.93, "volume_Å³": 5.9, "moment_μB": 0.0}, "jump_Å": 3.64, "neighbours_left_behind": 8, "other_atoms_that_moved_over_1_Å": ["Si 2.2", "Si 1.5"], "band": [[0.0, 0.0], [0.5, 0.05], [1.1, 0.11], [1.4, 0.24], [1.7, 0.61], [2.4, 1.5], [2.6, 1.6], [3.2, 1.35], [3.5, 0.81], [3.6, 0.53]], "other_bands'_tops_eV": ["1.95", "1.89 (unfinished)", "2.11 (unfinished)", "2.33 (unfinished)", "2.41 (unfinished)"], "moved_with_spin": false, "rise_in_the_cell's_pressure_from_start_to_top_GPa": 1.17}}, {"cell": 2, "doubts": ["Some of these results are doubtful; see the notes after them."], "solution_energy_eV": {"r²SCAN": -0.17, "PBEsol": -0.06, "RPBE": 0.02}, "barrier_eV": {"r²SCAN": 1.0, "PBEsol": 0.61, "RPBE": 0.7}, "top_over_the_element_eV": {"r²SCAN": 0.83, "PBEsol": 0.55, "RPBE": 0.72}, "end_over_start_eV": {"r²SCAN": 0.75, "PBEsol": 0.29, "RPBE": 0.44}, "log10_of_the_hop's_rate_per_s": {"100 °C": {"r²SCAN": -0.6, "PBEsol": 4.6, "RPBE": 3.4, "spread": 5.2}, "400 °C": {"r²SCAN": 5.7, "PBEsol": 8.6, "RPBE": 7.9, "spread": 2.9}}, "host_settled_by_eV": {"r²SCAN": 0.13}, "in_r²SCAN": {"start's_distance_from_the_void_Å": 2.7, "at_the_start": {"neighbours": {"Si": {"count": 6, "shortest_Å": 2.44, "mean_Å": 2.57}, "W": {"count": 3, "shortest_Å": 2.57, "mean_Å": 2.79}}, "charge_e": 2.05, "volume_Å³": 5.6, "moment_μB": 0.0, "atoms_near": "Si -2.28 0.88 0.08; Si 2.31 0.59 -0.86; Si -0.40 2.22 -1.21; W 1.91 0.17 1.71; Si -1.05 -1.34 -1.94; Si 0.48 -2.10 1.52; Si -1.91 -1.55 0.95; W 0.62 0.64 -2.75; W -0.61 2.55 1.26; Si -0.28 0.55 2.87; W -2.37 0.75 -2.46"}, "host_atoms_displaced_over_1_Å_at_the_start": {"Si": 3}, "rise_in_the_cell's_pressure_on_insertion_GPa": 1.11, "estimated_change_at_a_relaxed_volume_eV": {"solution_energy": -0.06, "barrier": 0.04}, "at_the_top": {"neighbours": {"Si": {"count": 4, "shortest_Å": 2.38, "mean_Å": 2.49}, "W": {"count": 3, "shortest_Å": 2.8, "mean_Å": 2.98}}, "charge_e": 1.83, "volume_Å³": 7.1, "moment_μB": 0.0, "atoms_near": "Si 0.31 0.11 -2.35; Si -0.54 -0.06 2.38; Si -2.31 0.60 -0.70; Si 2.22 0.33 1.40; W 2.42 0.84 -1.14; Si 1.13 2.56 0.30; Si -1.14 -2.72 -0.16; Si 0.80 -2.09 1.99; W -0.46 2.44 -1.68; W -1.60 -1.43 -2.30; Si 2.65 -1.75 -0.67; Si 0.62 -2.65 -1.95; W -3.23 -1.41 0.35"}, "moving_most_across_the_top": "the guest", "at_the_end": {"neighbours": {"Si": {"count": 6, "shortest_Å": 2.45, "mean_Å": 2.57}, "W": {"count": 3, "shortest_Å": 2.88, "mean_Å": 2.9}}, "charge_e": 1.99, "volume_Å³": 5.7, "moment_μB": 0.0}, "jump_Å": 3.39, "neighbours_left_behind": 8, "other_atoms_that_moved_over_1_Å": [], "band": [[0.0, 0.0], [0.4, 0.17], [1.0, 0.63], [1.6, 0.61], [1.6, 0.52], [2.0, 0.68], [2.5, 0.9], [2.7, 0.87], [3.3, 0.7], [3.4, 0.66]], "other_bands'_tops_eV": ["0.94", "1.12", "1.12"], "moved_with_spin": false, "rise_in_the_cell's_pressure_from_start_to_top_GPa": -0.53}, "notes_on_the_results": {"doubts": ["The guest was still finding lower places when its search ended, so fewer ways out of the last were tried."]}}, {"cell": 3, "took_the_site_of_a_host_atom": "Si", "barrier_eV": {"PBEsol": 1.65, "RPBE": 1.59}, "end_over_start_eV": {"PBEsol": 1.41, "RPBE": 1.43}, "log10_of_the_hop's_rate_per_s": {"100 °C": {"r²SCAN": -11.5, "PBEsol": -9.3, "RPBE": -8.6, "spread": 2.9}, "400 °C": {"r²SCAN": -0.4, "PBEsol": 0.8, "RPBE": 1.2, "spread": 1.6}}, "in_r²SCAN": {"start's_distance_from_the_void_Å": 2.2, "at_the_start": {"neighbours": {"Si": {"count": 3, "shortest_Å": 2.46, "mean_Å": 2.5}, "W": {"count": 3, "shortest_Å": 2.62, "mean_Å": 2.64}}, "charge_e": 1.88, "volume_Å³": 6.5, "moment_μB": 0.0, "atoms_near": "Si 0.17 -2.43 -0.34; Si 1.71 1.74 -0.63; Si -0.15 -0.52 2.46; W -1.90 -1.61 0.83; W -1.85 0.22 -1.85; W 1.66 1.19 1.74; Si 2.22 -1.36 -1.31; Si -0.91 2.50 -1.23; Si 0.42 0.83 -2.79; Si -0.03 2.92 0.96; Si 2.09 -2.11 1.18"}, "host_atoms_displaced_over_1_Å_at_the_start": {"Si": 6, "W": 1}, "rise_in_the_cell's_pressure_on_insertion_GPa": 1.94, "estimated_change_at_a_relaxed_volume_eV": {"solution_energy": -0.11, "barrier": -0.01}, "at_the_top": {"neighbours": {"Si": {"count": 5, "shortest_Å": 2.41, "mean_Å": 2.5}, "W": {"count": 4, "shortest_Å": 2.81, "mean_Å": 2.9}}, "charge_e": 1.96, "volume_Å³": 6.0, "moment_μB": 0.0}, "moving_most_across_the_top": "Si, 2.5 Å from the guest", "at_the_end": {"neighbours": {"Si": {"count": 4, "shortest_Å": 2.44, "mean_Å": 2.5}, "W": {"count": 4, "shortest_Å": 2.68, "mean_Å": 2.87}}, "charge_e": 1.95, "volume_Å³": 6.0, "moment_μB": 0.0}, "jump_Å": 2.41, "neighbours_left_behind": 2, "other_atoms_that_moved_over_1_Å": ["Si 1.6", "Si 1.1"], "band": [[0.0, 0.0], [0.0, 0.22], [0.1, 0.52], [0.1, 0.36], [0.1, 0.48], [0.2, 0.79], [1.1, 1.52], [1.7, 1.58], [2.0, 1.78], [2.3, 1.63], [2.4, 1.56]], "other_bands'_tops_eV": ["1.89", "1.91", "1.93", "2.18 (unfinished)", "2.81 (unfinished)"], "proposed_paths_that_gave_no_band": 1, "moved_with_spin": false, "rise_in_the_cell's_pressure_from_start_to_top_GPa": 0.1}}, {"cell": 3, "solution_energy_eV": {"r²SCAN": -0.3, "PBEsol": -0.33, "RPBE": -0.22}, "barrier_eV": {"r²SCAN": 0.59, "PBEsol": 0.56, "RPBE": 0.51}, "top_over_the_element_eV": {"r²SCAN": 0.3, "PBEsol": 0.24, "RPBE": 0.29}, "end_over_start_eV": {"r²SCAN": 0.42, "PBEsol": 0.37, "RPBE": 0.33}, "log10_of_the_hop's_rate_per_s": {"100 °C": {"r²SCAN": 4.9, "PBEsol": 5.3, "RPBE": 6.0, "spread": 1.1}, "400 °C": {"r²SCAN": 8.7, "PBEsol": 8.9, "RPBE": 9.3, "spread": 0.6}}, "in_r²SCAN": {"start's_distance_from_the_void_Å": 0.7, "at_the_start": {"neighbours": {"Si": {"count": 2, "shortest_Å": 2.45, "mean_Å": 2.49}, "W": {"count": 4, "shortest_Å": 2.56, "mean_Å": 2.7}}, "charge_e": 1.92, "volume_Å³": 6.1, "moment_μB": 0.0, "atoms_near": "Si 0.54 0.43 2.35; Si 1.53 0.10 -2.02; W -0.34 1.88 -1.70; W -0.41 -1.96 1.75; W 0.36 -2.31 -1.28; Si -1.01 -0.52 -2.53; Si -2.46 -1.24 0.41; Si -2.63 0.95 -0.75; W 1.22 2.48 0.97; Si -1.30 2.67 0.61; Si 1.90 -2.33 0.86; Si 3.03 1.17 -0.07; Si -2.05 -0.24 2.51"}, "host_atoms_displaced_over_1_Å_at_the_start": {"Si": 1}, "rise_in_the_cell's_pressure_on_insertion_GPa": 1.57, "estimated_change_at_a_relaxed_volume_eV": {"solution_energy": -0.07, "barrier": -0.01}, "at_the_top": {"neighbours": {"Si": {"count": 4, "shortest_Å": 2.49, "mean_Å": 2.53}, "W": {"count": 5, "shortest_Å": 2.67, "mean_Å": 2.97}}, "charge_e": 1.89, "volume_Å³": 6.5, "moment_μB": 0.0, "atoms_near": "Si 1.60 1.89 -0.23; Si -0.10 0.62 -2.43; Si -1.08 1.03 2.04; Si 0.48 -2.29 1.15; W -1.11 -1.77 -1.66; W -1.88 -1.34 1.47; Si 1.37 1.47 2.15; Si 1.35 -1.83 -1.99; W 2.48 0.23 -1.72; Si -2.98 -0.37 -0.50; W -0.33 3.07 0.77; W 0.57 -0.76 3.11; W -1.94 2.28 -1.80"}, "moving_most_across_the_top": "the guest", "at_the_end": {"neighbours": {"Si": {"count": 4, "shortest_Å": 2.49, "mean_Å": 2.63}, "W": {"count": 4, "shortest_Å": 2.73, "mean_Å": 2.82}}, "charge_e": 1.77, "volume_Å³": 7.2, "moment_μB": 0.0}, "jump_Å": 2.33, "neighbours_left_behind": 3, "other_atoms_that_moved_over_1_Å": ["Si 1.4", "Si 1.2", "Si 1.0"], "band": [[0.0, 0.0], [0.3, 0.14], [0.4, 0.28], [0.5, 0.26], [0.8, 0.29], [1.6, 0.62], [2.3, 0.44]], "other_bands'_tops_eV": ["1.68", "0.93 (unfinished)", "1.70 (unfinished)", "1.97 (unfinished)"], "moved_with_spin": false, "rise_in_the_cell's_pressure_from_start_to_top_GPa": 0.09}}], "run_times": ["a search for paths on the learned potential PET-MAD-S 1.6 (109 atoms): 5,398 s on 16 vCPUs (AMD EPYC).", "r²SCAN relaxations and elastic bands in our DFT code, for a guest in a void, 17 runs (109 atoms): 27 to 119 s each on one H200.", "searches for saddles and their ends with a learned potential, and not DFT, 10 runs (109 atoms): 40 to 166 s each on one shared H100.", "searches for lower electronic states, and single points in r²SCAN, PBEsol and RPBE, in our DFT code, 11 runs (108 to 109 atoms): 21 to 76 s each on one H200.", "a search for paths on the learned potential PET-MAD-S 1.6 (109 atoms): 2,923 s on 4 vCPUs (AMD EPYC).", "r²SCAN relaxations and elastic bands in our DFT code, for a guest in a void, 2 runs (109 atoms): 14 to 20 s each on one H100.", "searches for lower electronic states, and single points in r²SCAN, PBEsol and RPBE, in our DFT code, 2 runs (108 to 109 atoms): 27 to 64 s each on one H100.", "r²SCAN relaxation of an element's crystal in our DFT code (1 atoms): 6 s on 8 vCPUs (AMD EPYC).", "PBEsol relaxation of an element's crystal in our DFT code (1 atoms): 5 s on 8 vCPUs (AMD EPYC).", "RPBE relaxation of an element's crystal in our DFT code (1 atoms): 6 s on 8 vCPUs (AMD EPYC)."]}